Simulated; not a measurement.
{"material": "amorphous B₅₈Al₂₀Ti₁₂Si₁₀ oxide", "family": "silicate glasses and oxynitrides", "design": {"base": "B", "second": "Al", "second_percent": 20, "third": "Si", "third_percent": 10, "fourth": "Ti", "fourth_percent": 12, "nitrogen": 0}, "nominal_atomic_percent": {"Al": 7.66, "B": 22.22, "O": 61.69, "Si": 3.83, "Ti": 4.6}, "method": "The learned potential PET-MAD-S 1.6 cooled 6 melts of about 100 atoms (starting temperature 3100 to 4000 K) at 86 to 110 K/ps, with its pressure corrected to DFT's, to 45% of their starting temperature, and then to 300 K in a few ps. r²SCAN+rVV10 then relaxed each glass's atoms and volume at 0 K. Springs kept the hot anions from pairing. So fast a quench leaves more disorder than a real glass has, and the composition may really crystallise or unmix. VASP then calculated the cells in r²SCAN+rVV10 at one k-point, without spin. A cell counts as relaxed if no force is over 0.15 eV/Å. A learned potential proposes how the ions follow a strain or a field, and directions in which it slides are pinned. That can leave one cell's modulus a fifth too high. The moduli are Voigt's averages, an upper bound. Neighbours are counted within 1.32 times the cation's usual distance to its three nearest anions, and their means are over the cations. The mean bond length averages each kind of bond's median. The formation energy is from the elements' crystals and molecules, whose runs had their own cutoff and k-meshes, with no correction. The electrons' responses are plain r²SCAN's. The spectrum is of independent electrons on a finer mesh, with the empty bands raised by HSE06's shift. Tauc's line is fitted where α is 30,000 to 200,000 per cm, and no gap is given where it ends well below the cells' lowest transitions. The index is at 633 nm, from ε∞ in a finite field, with that spectrum's dispersion.", "check_against_measurements": {"summary": "Against measurements on dense films and bulk glasses of oxides and oxynitrides, this method's mean error, and its root-mean-square error in a change, were: density 1% low and 5% (45 cases); Young's modulus 18% low and 21% (29 cases); index 1% high and 3% (34 cases); dielectric constant κ 3% low and 37% (76 cases); Tauc gap 13% low and 23% (31 cases, and 1 with no value). Over amorphous materials of all sorts, they were 1% high and 2% for 50 bond lengths, and 1% high and 13% for 53 coordination numbers. No formation energy or thermal conductivity was compared.", "properties": {"density": {"bar": "met", "least_change_taken_as_resolved": "12%"}, "Young's modulus": {"bar": "missed, with an error in a change of 21% (23% among films), against a bar of 11% and 64% for predicting no change", "least_change_taken_as_resolved": "26%"}, "refractive index": {"bar": "missed, with an error in a change of 4.1% among films, against a bar of 3.5% and 19% for predicting no change", "least_change_taken_as_resolved": "7%"}, "dielectric constant κ": {"bar": "missed, with an error in a change of 37% (45% among films), against a bar of 15% and 90% for predicting no change", "least_change_taken_as_resolved": "57%"}, "Tauc gap": {"bar": "missed, with an error in a change of 23%, against a bar of 9% and 39% for predicting no change", "least_change_taken_as_resolved": "26%"}, "mean bond length": {"bar": "missed, with an error in a change of 2.7% among films, against a bar of 2% and 22% for predicting no change", "least_change_taken_as_resolved": "4%"}, "mean coordination number": {"bar": "missed, with an error in a change of 13% (15% among films), against a bar of 10% and 69% for predicting no change", "least_change_taken_as_resolved": "17%"}}}, "density_g_per_cm3": {"mean": 2.36, "standard_error": 0.044, "cells": 6}, "youngs_modulus_gpa": {"mean": 51.55, "standard_error": 4.484, "cells": 6}, "refractive_index": {"mean": 1.597, "standard_error": 0.007, "cells": 4}, "static_dielectric_constant": {"mean": 5.362, "standard_error": 0.083, "cells": 4}, "tauc_gap_ev": {"mean": 4.47, "standard_error": 0.165, "cells": 4}, "mean_coordination": {"mean": 3.662, "standard_error": 0.035, "cells": 6}, "mean_bond_length_angstrom": {"mean": 1.582, "standard_error": 0.006, "cells": 6}, "formation_energy_ev_per_atom": {"mean": -2.78, "standard_error": 0.005, "cells": 6}, "reuss_lower_bound_on_youngs_modulus_gpa": 42.937, "neighbours": {"Al": {"O": {"number": 4.348, "median_distance_angstrom": 1.776}}, "B": {"O": {"number": 3.06, "median_distance_angstrom": 1.373}}, "O": {"Al": {"number": 0.538, "median_distance_angstrom": 1.776}, "B": {"number": 1.102, "median_distance_angstrom": 1.373}, "Si": {"number": 0.247, "median_distance_angstrom": 1.62}, "Ti": {"number": 0.387, "median_distance_angstrom": 1.886}}, "Si": {"O": {"number": 4.0, "median_distance_angstrom": 1.62}}, "Ti": {"O": {"number": 5.143, "median_distance_angstrom": 1.886}}}, "spectrum": {"note": "Near and below the gap it includes the defect states that so fast a quench leaves.", "photon_energy_ev": [3.5, 4.0, 4.5, 5.0, 5.5, 6.0, 6.5, 7.0, 7.5], "epsilon_2": [0.0, 0.0, 0.005, 0.058, 0.312, 0.726, 1.006, 1.052, 0.986]}, "notes_on_the_results": {"remarks": ["HSE06's highest filled and lowest empty levels at Γ, which may be a defect's, lie 4.88, 4.73, 4.40, 4.44 eV apart in the cells. It puts the six levels on each side of the gap 1.36 eV further apart, on average, than r²SCAN does.", "Tauc's line is fitted to the cells' mean r²SCAN spectrum of independent electrons, raised by that much, where α is 30,000 to 200,000 cm⁻¹. α first reaches 10,000 cm⁻¹ at 5.10 eV and 100,000 cm⁻¹ at 5.90 eV.", "The cells' own indices are 1.598, 1.606, 1.605, 1.577, and those cells' mean density is 2.318 g/cm³."]}, "run_times": ["melt and quench on the learned potential PET-MAD-S 1.6 (with VASP's single points, to correct its pressure), 6 runs (99 to 102 atoms): 8,698 to 19,456 s each on 4 vCPUs (AMD EPYC).", "r²SCAN+rVV10 relaxation in VASP, 6 runs (99 to 102 atoms): 386 to 2,133 s each on 16 vCPUs (AMD EPYC).", "r²SCAN response to a field in VASP, 4 runs (99 to 102 atoms): 666 to 1,868 s each on 16 vCPUs (AMD EPYC, Intel Xeon).", "r²SCAN response to a field in VASP (again, by damped steps, as the Born charges had missed their sum rule), 2 runs (99 atoms): 2,324 to 2,657 s each on 16 vCPUs (AMD EPYC).", "r²SCAN+rVV10 force constants in VASP, 4 runs (99 to 102 atoms): 571 to 822 s each on 16 vCPUs (AMD EPYC, Intel Xeon).", "r²SCAN+rVV10 elastic constants in VASP, 6 runs (99 to 102 atoms): 805 to 1,312 s each on 16 vCPUs (AMD EPYC, Intel Xeon).", "HSE06 levels in VASP, 4 runs (99 to 102 atoms): 132 to 157 s each on 16 vCPUs (AMD EPYC, Intel Xeon).", "r²SCAN optical spectrum in VASP, 4 runs (99 to 102 atoms): 400 to 913 s each on 16 vCPUs (AMD EPYC, Intel Xeon)."]}